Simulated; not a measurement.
{"formula": "CaFeGe2O6", "space_group": "C2/c", "property": "vacancy", "of": {"defect": "Ge vacancy", "charge": 0}, "method": {"name": "r²SCAN+U (U = 2.5 eV on Fe) supercell, relaxed in a fixed cell", "program": "dft", "known_error": ""}, "notes": ["Only the neutral defect was calculated, though in a crystal with a gap a charged one may cost less.", "The remaining notes are on the crystal's structure and ground state.", "In our tests on oxides, the gap in r²SCAN with a U missed measured ones by 0.5 eV on average, and was about as often too wide as too narrow.", "r²SCAN+U can choose the wrong magnetic order, or give one to a crystal that really has none."], "caution": "Some of these results are doubtful; see the notes after them.", "values": {"formation_energy_with_its_atom_put_in_its_element_eV": null, "element_as": null, "change_of_net_moment_muB": null}, "structure": {"cell": {"a": 10.187, "b": 9.056, "c": 5.434, "beta": 103.83}, "sites": [["Ca", "4e", 0, 0.1948, 0.25], ["Fe", "4e", 0, 0.588, 0.25], ["Ge", "8f", 0.2139, 0.0985, 0.7714], ["O", "8f", 0.1117, 0.4053, 0.142], ["O", "8f", 0.1323, 0.258, 0.652], ["O", "8f", 0.1427, 0.0332, 0.0233]], "relaxed_in": "r²SCAN+U (U = 2.5 eV on Fe)", "starting_structure": "a calculated one from the Materials Project"}, "ground_state": {"method": "r²SCAN+U", "program": "dft", "energy_above_hull_meV_per_atom": 6, "magnetic_order": "antiferromagnetic"}, "notes_on_the_results": {"notes": ["Those differ slightly, which adds to the error of any difference between the runs, and can by itself fail a check.", "Its energy isn't settled. It changes how the orbitals are filled over 5.1 Å away, so the supercell has left the crystal's state. In a supercell of 80 atoms that repeats every 10.3 Å, the calculation gave 4.36 eV for the vacancy, against Ge (space group Fd-3m). The vacancy is set against the supercell relaxed without it, which lies 0.03 eV under the undistorted crystal. A lone vacancy's energy in this crystal may be very different, so nothing here counts as a value. A learned potential (PET-OMat) gave DFT its first guess. Five further starting structures for DFT had a new bond or two between the vacancy's anions, or one anion moved into the empty site. Those gave no clearly lower form."]}, "run_times": {"this_property": ["The learned potential PET-OMat, relaxations of a supercell with a vacancy (79 atoms, 1 defect position): 99 s on 16 vCPUs (AMD EPYC).", "r²SCAN+U relaxation in a fixed cell, 20 runs (6 k-points, spin-polarised): from 91 s (79 atoms, 9 steps) to 26 min (79 atoms, 29 steps) on 16 vCPUs, summing to 2.9 h.", "r²SCAN+U single point, 4 runs (spin-polarised): from 27 s (40 atoms, 12 k-points) to 5.9 min (80 atoms, 3×3×3 k-mesh) on 16 vCPUs (Intel Xeon), summing to 10 min.", "r²SCAN+U relaxation in a fixed cell, 2 runs (79 atoms, 6 k-points, spin-polarised): 70 min (15 steps) and 85 min (20 steps) on 16 vCPUs (Intel Xeon).", "r²SCAN+U relaxation in a fixed cell (79 atoms, 6 k-points, spin-polarised, 13 steps): 75 min on 32 vCPUs (Intel Xeon).", "r²SCAN+U relaxation in a fixed cell, with its SCF unconverged (79 atoms, 6 k-points, spin-polarised, 1 step): 17 min on 16 vCPUs (Intel Xeon).", "Together these used 135 vCPU-hours.", "Its runs, timed or not, include those on the perfect crystal, but not any shared ones behind its element's energy."]}}